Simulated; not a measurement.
{"formula": "Ca8Rh2Pt", "space_group": "Cm", "property": "orbital make-up of the electronic states", "method": {"name": "r²SCAN, with Löwdin's projections of the states", "program": "our DFT code", "known_error": "In our tests on 61 crystals, our DFT code and VASP agreed within 0.05 eV on a centre and 1 point on a share nine times in ten, but another choice of orbitals often changes a share by 10 to 60% of itself, and typically moves a centre by 0.1 eV, or by 0.3 for an early metal's d and 0.7 for a metal's p."}, "notes": ["Our DFT code projects the states on free atoms' orbitals, made orthogonal by Löwdin's method, and our own script averages over energy, so counts and shares are approximate.", "A shell's centre is the mean energy of the middle 80% of its filled states, over all its element's atoms, and its marks are the means around their 10% and 90% points. Its count includes its share of the bonds, so a formally empty shell has one too.", "Energies are from the Fermi level, and states are counted down to −12 eV. A shell may have gaps between its marks, so its centre is a mean and needn't be a level. Weight in a distant band can pull a mark far out, and the centre too.", "Densities of states are of both spins, and are converged to about 5%, except beside narrow peaks and in dips. Those at the Fermi level are averaged over about 0.1 eV, so beside a steep edge they take in its tail.", "The rest of the states lies in shells that aren't named, such as most elements' outer s, or in no orbital, as between the atoms. Most metals' empty p shells aren't projected on, so their neighbours' counts and shares take in part of that weight.", "The empty d shell of Ca is projected on for the shares, and not for the counts.", "The d shell of Ca is wide enough to take in part of the neighbours' states, so its weight at the Fermi level can be too high.", "These states are calculated without spin–orbit coupling, which would split Pt 5d."], "values": {"filled_shells": {"Rh 4d": {"electrons_per_atom": 9.1, "centre_eV": -1.78, "lower_mark_eV": -2.1, "upper_mark_eV": -1.4}, "Pt 5d": {"electrons_per_atom": 9.6, "centre_eV": -3.05, "lower_mark_eV": -3.2, "upper_mark_eV": -2.7}}, "states_at_the_fermi_level_per_eV_per_atom": 0.62, "mean_states_per_eV_per_atom_in_ranges_from_the_fermi_level": {"−1.5 to 0 eV": 0.49, "−0.3 to 0 eV": 0.5, "0 to 0.3 eV": 0.52, "0 to 1.5 eV": 0.77}, "shares_at_the_fermi_level_percent": {"Ca 3d": 53, "Rh 4d": 7, "Pt 5d": 2, "the rest": 38}, "states_at_the_fermi_level_per_eV_per_atom_of_its_element": {"Ca 3d": 0.46, "Rh 4d": 0.23, "Pt 5d": 0.11}}, "structure": {"cell": {"a": 8.582, "b": 12.827, "c": 6.234, "beta": 109.56}, "sites": [["Ca", "2a", 0, 0, 0], ["Ca", "2a", 0.2838, 0, 0.603], ["Ca", "4b", 0.1307, 0.2901, 0.7841], ["Ca", "4b", 0.3469, 0.3665, 0.3778], ["Ca", "4b", 0.4317, 0.1362, 0.1803], ["Rh", "4b", 0.1497, 0.1857, 0.3121], ["Pt", "2a", 0.6334, 0, 0.9901]], "relaxed_in": "r²SCAN", "starting_structure": "a calculated one from the Alexandria database"}, "ground_state": {"method": "r²SCAN", "program": "our DFT code", "energy_above_hull_meV_per_atom": 74, "magnetic_order": "none"}, "notes_on_the_results": {"notes": ["Within 1.5 eV of the Fermi level the density of states, per eV and atom and averaged over about 0.1 eV, is highest (1.38) at the lower end of that range. Within 1.5 eV of the Fermi level it is lowest (0.40) at −0.50 eV."]}, "run_times": {"this_property": ["Our DFT code, r²SCAN single point with density of states, 2 runs (11 atoms, 150 k-points, 1,100-point k-mesh for the density of states): 91 s to 1.9 min each on 16 vCPUs (AMD EPYC).", "Of these, the runs added for the analysis of the shells (methods run: r²SCAN) used 30 vCPU-minutes.", "Of these, the runs added for the analysis of the Fermi level (methods run: r²SCAN) used 24 vCPU-minutes.", "A calculation may also rest on runs that weren't added for it."]}}